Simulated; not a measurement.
{"formula": "CeRu4P12", "space_group": "Im-3", "property": "lattice thermal conductivity", "of": {"temperature_K": 600}, "method": {"name": "the phonons' Boltzmann equation with three-phonon, four-phonon and isotope scattering but none by spins, and wave-like tunnelling between branches, on forces from r²SCAN", "program": "The DFT code, phono3py 4.13 and FourPhonon 1.3, with our own scripts for the force constants", "known_error": "In our test of r²SCAN near 300 K on 44 crystals that are bonded in three dimensions, it lay typically 13% above single crystals' measured values and 50% above polycrystals', and one in ten was off by a factor of 2. None of those was a metal or a magnet, or held hydrogen."}, "notes": ["The crystal is taken as perfectly ordered, and any mixing of its elements on one kind of site, as in a solid solution, would usually lower the conductivity, and greatly if their masses differ widely.", "The conductivity is a mean over directions, for the perfect lattice as it is at 0 K, whether or not that survives to this temperature.", "The forces are those of the antiferromagnetic state that was calculated, at 0 K. Heat that the spins carry is left out, and so is their scattering of phonons. That scattering would lower the lattice's part, above all where the spins are disordered. In our test at 300 K, MnF₂, MnO and MnTe, and NiO and Fe₂O₃ with a U, came out at 0.7 to 1.4 times their measured conductivities, but Cr₂O₃ at 3.4 times.", "The strongest bonds set the cubic forces' share, which says little of a loosely held atom.", "The carriers' medians are weighted by the heat that each mode carries, and that of the free path needn't be the product of the other two. These medians follow whichever modes still carry the heat, so more scattering can raise them.", "Branches are counted from the lowest at each wavevector.", "The phonons' mesh has 343 wavevectors, and a listed mode's share of the heat is that of all its equivalent wavevectors together. The modes nearest Γ also stand for the longer waves that the mesh misses, so their shares, and those of the lowest frequencies, depend on the mesh.", "Tunnelling between branches is in the conductivity, and is left out of the shares of the heat and of the medians.", "The heat capacity and the diffusivity too are the vibrations' alone.", "Wavevectors q are in the reciprocal axes of the conventional cell.", "The remaining notes are on the crystal's structure and ground state.", "r²SCAN leaves the 4f electron of trivalent Ce at the Fermi level, which can make an insulator a metal. A partly filled 4f shell has several states in r²SCAN, and a calculation can end in one that is up to 0.1 eV per atom above the lowest.", "In our tests on intermetallic compounds and pnictides of trivalent Ce, HSE06 narrowed the gap in over a third, and widened it in most others. So the gap in r²SCAN can be too wide as well as too narrow.", "r²SCAN can choose the wrong magnetic order, or give one to a crystal that really has none."], "caution": "Some of these results are doubtful; see the notes after them.", "values": {"conductivity_W_per_m_K": 7.2, "isotopically_pure_conductivity_W_per_m_K": 7.4, "conductivity_in_100_nm_grains_W_per_m_K": 5.0, "frequency_below_which_heat_is_carried_in_100_nm_grains_cm-1": {"50%": 127, "90%": 262}, "percent_of_heat_by_the_lowest_three_branches_in_100_nm_grains": 28, "lattice_thermal_diffusivity_mm2_per_s": 2.8, "isochoric_heat_capacity_MJ_per_m3_K": 2.57, "heat_carriers": {"median_free_path_nm": 26, "median_speed_km_per_s": 3.3, "median_lifetime_ps": 6.8, "percent_of_heat_capacity_that_carries_half_the_heat": 1.3}, "frequency_below_which_heat_is_carried_cm-1": {"50%": 111, "90%": 215}, "percent_of_heat_by_frequency_cm-1": {"0 to 50": 19, "50 to 100": 26, "100 to 150": 29, "150 to 200": 10, "200 to 250": 6, "250 to 300": 3, "over 300": 5}, "percent_of_heat_by_branch": {"1": 20, "2": 13, "3": 12, "4": 10, "5": 10, "6": 10, "7 to 51": 25}, "modes_that_carry_the_most_heat": [{"branch": 1, "at": "q = (1/7, 1/7, 0)", "equivalent_wavevectors": 12, "frequency_cm-1": 37, "speed_km_per_s": 4.2, "lifetime_ps": 52, "percent_of_heat": 13.1}, {"branch": 3, "at": "q = (1/7, 1/7, 0)", "equivalent_wavevectors": 12, "frequency_cm-1": 60, "speed_km_per_s": 6.0, "lifetime_ps": 21, "percent_of_heat": 10.7}, {"branch": 2, "at": "q = (1/7, 1/7, 0)", "equivalent_wavevectors": 12, "frequency_cm-1": 37, "speed_km_per_s": 4.3, "lifetime_ps": 24, "percent_of_heat": 6.3}, {"branch": 6, "at": "q = (2/7, 1/7, 1/7)", "equivalent_wavevectors": 24, "frequency_cm-1": 119, "speed_km_per_s": 5.7, "lifetime_ps": 4.9, "percent_of_heat": 3.4}, {"branch": 2, "at": "q = (2/7, 1/7, 1/7)", "equivalent_wavevectors": 24, "frequency_cm-1": 61, "speed_km_per_s": 3.4, "lifetime_ps": 12, "percent_of_heat": 3.0}, {"branch": 1, "at": "q = (2/7, 1/7, 1/7)", "equivalent_wavevectors": 24, "frequency_cm-1": 61, "speed_km_per_s": 3.3, "lifetime_ps": 13, "percent_of_heat": 3.0}, {"branch": 1, "at": "q = (2/7, 0, 0)", "equivalent_wavevectors": 6, "frequency_cm-1": 51, "speed_km_per_s": 3.8, "lifetime_ps": 26, "percent_of_heat": 2.2}, {"branch": 6, "at": "q = (2/7, 2/7, 0)", "equivalent_wavevectors": 12, "frequency_cm-1": 132, "speed_km_per_s": 5.8, "lifetime_ps": 5.8, "percent_of_heat": 1.9}], "heat_capacity_weighted_anharmonic_linewidth_percent_of_frequency": 0.75, "cubic_forces_at_classical_thermal_displacements_percent_of_harmonic": 18, "four_phonon_percent_of_heat_carrying_phonons_scattering": 8, "tunnelling_percent_of_conductivity": 4}, "structure": {"cell": {"a": 8.065}, "sites": [["Ce", "2a", 0, 0, 0], ["Ru", "8c", 0.25, 0.25, 0.25], ["P", "24g", 0, 0.1436, 0.3567]], "relaxed_in": "r²SCAN", "starting_structure": "a calculated one from the Materials Project"}, "ground_state": {"method": "r²SCAN", "program": "dft", "energy_above_hull_meV_per_atom": 0, "magnetic_order": "antiferromagnetic", "kind_of_order_is_decided_in_this_method": false}, "notes_on_the_results": {"notes": ["The force constants were fitted to the forces in 26 randomly displaced supercells, without the long-range forces of Born charges, which couldn't be calculated.", "The conductivity would be 11% higher without four-phonon scattering, and unchanged in the relaxation-time approximation.", "Our own correction for the longest sound waves, which phono3py's mesh samples poorly, gives 14% of the conductivity.", "The grains' walls are taken to scatter every phonon. The conductivity in grains includes 0.29 W/(m K) of tunnelling, which was calculated again with the walls' scattering added to the modes' widths.", "Tunnelling isn't calculated again for the mean values without four-phonon scattering and with one isotope of each element, but is held at 0.29 W/(m K).", "By the fitted force constants, the lowest optical mode at Γ is 87 cm⁻¹, with 82% of its kinetic energy on Ce; and the lowest mode of the waves that double the cell, at N, is 76 cm⁻¹, moving the atoms mostly across the wavevector, with 94% of its kinetic energy on Ce. A mode can be low because its atoms are heavy, so these shares needn't show which atom is held most loosely.", "A separate calculation of its harmonic spectrum, by frozen waves, found no imaginary mode at its own wavevectors.", "The remaining notes are on the crystal's structure and ground state.", "The magnetic order is undecided, since the states that were compared may fill their orbitals differently."]}, "run_times": {"this_property": ["Drawing of randomly displaced supercells: 1 s on 4 vCPUs (AMD EPYC).", "r²SCAN single point, 30 runs (spin-polarised): from 2.1 min (102 atoms, 18 k-points) to 7.5 min (170 atoms, 18 k-points) on 16 vCPUs (AMD EPYC), summing to 2.2 h.", "PBEsol+U single point, 2 runs (34 atoms, 3×3×3 k-mesh, spin-polarised): 12 to 16 s each on 4 vCPUs (AMD EPYC).", "PBEsol+U single point, 2 runs (34 atoms, spin-polarised): 17 s (128 k-points) and 18 s (5×5×5 k-mesh) on 16 vCPUs (AMD EPYC).", "PBEsol+U search for the lowest filling of the orbitals (34 atoms, 2×2×2 k-mesh, spin-polarised, light settings): 32 s on 4 vCPUs (AMD EPYC).", "PBEsol+U relaxation (34 atoms, 54 k-points, spin-polarised, 5 steps): 48 s on 16 vCPUs (AMD EPYC).", "PBEsol+U single point with band energies, 3 runs (34 atoms, 5×5×5 k-mesh, spin-polarised): from 17 s (bands at 7 k-points) to 36 s (bands at 41 k-points) on 16 vCPUs (AMD EPYC), summing to 83 s.", "phono3py and FourPhonon, phonon Boltzmann transport with three-phonon scattering and randomly sampled four-phonon processes, after a fit of force constants to given forces (17 atoms, 343 three-phonon q-points): 83 s on 16 vCPUs (AMD EPYC).", "Together these used 36 vCPU-hours."]}}